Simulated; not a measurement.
{"formula": "CrSeS", "space_group": "P6_3mc", "property": "electronic permittivity and Born charges", "method": {"name": "HSE06 perturbation theory, with the ions held, on the structure from r²SCAN+rVV10, in its magnetic order and averaged over that order's domains", "program": "dft", "known_error": "In our tests of HSE06 on 15 magnetic insulators, beside four in which it gave no value or didn't finish, the electronic permittivity was typically 6% from the measured one, and no crystal's mean error was much over 10%, except in two compounds of Eu, whose values were 20 and 51% too high, but no tested crystal was made of layers or chains."}, "notes": ["The structure's stability wasn't tested in HSE06.", "The remaining notes are on the crystal's structure and ground state.", "Without a U, the gap in r²SCAN+rVV10 of a compound with moments on an open d shell can be several times too narrow.", "r²SCAN+rVV10 can choose the wrong magnetic order, or give one to a crystal that really has none."], "caution": "Some of these results are doubtful; see the notes after them.", "structure": {"cell": {"a": 3.214, "c": 12.488}, "sites": [["Cr", "2a", 0, 0, 0], ["Se", "2b", "1/3", "2/3", 0.1298], ["S", "2b", "1/3", "2/3", 0.8878]], "relaxed_in": "r²SCAN+rVV10", "starting_structure": "a calculated one from the Open Quantum Materials Database"}, "values": {"electronic_permittivity": null, "refractive_index": null, "principal_refractive_indices": null, "birefringence": null, "reflectance_below_the_gap": null, "electronic_polarisability_Å3_per_formula_unit": null, "electronic_permittivity_tensor": null, "born_charges_e": null}, "ground_state": {"method": "r²SCAN+rVV10", "program": "dft", "energy_above_hull_meV_per_atom": 202, "magnetic_order": "antiferromagnetic", "kind_of_order_is_decided_in_this_method": false}, "notes_on_the_results": {"notes": ["The numbers that follow are only as calculated, and are too unsure to count as results. The response to a field didn't converge with the k-points of our usual mesh, and a run on a finer one gave no result.", "Electronic permittivity ε∞, with the ions held: 34.16 in the plane of a and b and 6.43 along c, with a mean of 24.91. Well below the gap and above the vibrations, the mean gives a refractive index of 4.991, and the birefringence is 3.309, with the lower index for a field along c.", "Born charges in e, as means over directions: Cr −1.61 (principal values −2.24, −2.24 and −0.36), Se +1.19 (principal values +0.42, +1.57 and +1.57), S +0.43 (principal values −0.06, +0.67 and +0.67).", "Where the gap without exact exchange is narrow or closed, as it is here, HSE06's electronic permittivity can be far off.", "The remaining notes are on the crystal's structure and ground state.", "The magnetic order is undecided, since the states that were compared may fill their orbitals differently.", "In its magnetic order, a distortion strains the crystal by up to 0.6%, which is averaged out in the structure that is given."]}, "run_times": {"this_property": ["HSE06 single point (24 atoms, 16 k-points, spin-polarised): 2.3 min on 16 vCPUs (Intel Xeon).", "HSE06 DFPT permittivity and Born charges with their ground state (24 atoms, 16 k-points, spin-polarised): 2.2 h on 32 vCPUs (Intel Xeon).", "PBEsol+U single point, 10 runs (24 atoms, spin-polarised): from 15 s to 39 s (both of those: 18 k-points, light settings) on 4 vCPUs, summing to 4.4 min.", "PBEsol+U single point (24 atoms, 100 k-points, spin-polarised): 56 s on 16 vCPUs (Intel Xeon).", "PBEsol+U search for the lowest filling of the orbitals, 2 runs (24 atoms, 8 k-points, spin-polarised, light settings): 22 to 33 s each on 4 vCPUs.", "PBEsol+U single point with band energies, 3 runs (24 atoms, 100 k-points, spin-polarised): from 20 s (bands at 20 k-points) to 71 s (bands at 88 k-points) on 16 vCPUs (AMD EPYC), summing to 1.9 min.", "HSE06 DFPT permittivity and Born charges with their ground state, out of memory (24 atoms, 96 k-points, spin-polarised): 4.9 h on 32 vCPUs (Intel Xeon).", "Together these used 232 vCPU-hours."]}}